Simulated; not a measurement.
{"formula": "RbBrF6", "space_group": "R-3", "property": "electric field gradients and quadrupole couplings", "method": {"name": "r²SCAN", "program": "dft", "known_error": "In our tests on 74 crystals, 83 quadrupole couplings of various elements lay typically 10% from the measured ones, and within 25% four times in five, though small ones can be far off."}, "notes": ["The gradients are for atoms at rest. Vzz is the tensor's principal value of largest size. A coupling is the size of eQVzz/h, for the isotope's tabulated quadrupole moment Q (Stone, IAEA, INDC(NDS)-0833, 2021).", "The remaining notes are on the crystal's structure and ground state.", "The gap of a halide in r²SCAN is typically 25 to 35% too narrow, by our tests."], "values": {"sites": {"Rb": {"Vzz_1e21_V_per_m2": 1.14, "asymmetry": 0.0, "isotope": "87Rb", "quadrupole_coupling_size_MHz": 3.67, "highest_NQR_line_MHz": 1.83}, "Br": {"Vzz_1e21_V_per_m2": 0.85, "asymmetry": 0.0, "Vzz_axis": "along c", "isotope": "79Br", "quadrupole_coupling_size_MHz": 6.35, "highest_NQR_line_MHz": 3.17}, "F": {"Vzz_1e21_V_per_m2": 20.2, "asymmetry": 0.06}}}, "structure": {"cell": {"a": 7.639, "c": 7.58}, "sites": [["Rb", "3a", 0, 0, 0], ["Br", "3b", 0, 0, 0.5], ["F", "18f", 0.0597, 0.2216, 0.6466]], "relaxed_in": "r²SCAN", "starting_structure": "a calculated one from the Alexandria database"}, "ground_state": {"method": "r²SCAN", "program": "dft", "energy_above_hull_meV_per_atom": 0, "magnetic_order": "none"}, "notes_on_the_results": {"notes": ["By Löwdin's projections, Br's p orbital along the axis of Vzz holds 0.91 electrons, and the two across it 0.91 each on average. These counts move charge from anions to cations, so they compare only between sites with like neighbours, and to about 0.03 electron. In our tests an imbalance of under 0.2 electron followed the gradient poorly."]}, "run_times": {"this_property": ["r²SCAN single point with electric field gradients (8 atoms, 320 k-points): 9 s on 4 vCPUs (Intel Xeon).", "r²SCAN single point (8 atoms, 320 k-points): 11 s on 4 vCPUs (Intel Xeon).", "Together these used 80 vCPU-seconds."]}}